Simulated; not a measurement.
{"formula": "Zr2FePdSb2", "space_group": "I-42d", "property": "dielectric response", "method": {"name": "r²SCAN perturbation theory, at 0 K", "program": "dft"}, "notes": ["In our tests on crystals that have gaps under 1.5 eV and no Pb or Bi, the electronic permittivity was up to 40% off.", "The indices and the reflectance, at normal incidence, hold well below the gap and above the vibrations, and the polarisability is by Clausius and Mossotti's relation. A single permittivity is a mean over directions, and the single index and the reflectance follow from the mean electronic permittivity. The principal indices are listed lowest first, and the birefringence is their spread.", "Tensors have x along a and y in the plane of a and b, and a Born tensor is that of the atom at its site's listed position, with a row for each direction of the field.", "The listed frequencies are harmonic, at Γ and transverse, with each degenerate set given once. Stability away from Γ wasn't calculated.", "The static permittivity is for a cell that keeps its shape, so it leaves out any part from a piezoelectric strain.", "The values leave out spin–orbit coupling."], "caution": "Some of these results are doubtful; see the notes after them.", "structure": {"cell": {"a": 6.241, "c": 12.358}, "sites": [["Zr", "8d", 0.2376, 0.25, 0.125], ["Fe", "4a", 0, 0, 0], ["Pd", "4b", 0, 0, 0.5], ["Sb", "8d", 0.7644, 0.25, 0.125]], "relaxed_in": "r²SCAN", "starting_structure": "a calculated one from the Open Quantum Materials Database"}, "values": {"static_permittivity": 29.1, "electronic_permittivity": 18.4, "ionic_permittivity": 10.7, "refractive_index": 4.28, "principal_refractive_indices": [4.281, 4.281, 4.293], "birefringence": 0.012, "reflectance_below_the_gap": 0.386, "electronic_polarisability_Å3_per_formula_unit": 24.5, "static_permittivity_tensor": [[28.3, 0, 0], [0, 28.3, 0], [0, 0, 30.7]], "electronic_permittivity_tensor": [[18.3, 0, 0], [0, 18.3, 0], [0, 0, 18.4]], "born_charges_e": [{"site": "Zr", "mean": 3.15, "tensor": [[3.0, 0, 0], [0, 3.25, 0.98], [0, 0.95, 3.21]]}, {"site": "Fe", "mean": -6.74, "tensor": [[-6.7, 0.39, 0], [-0.39, -6.7, 0], [0, 0, -6.83]]}, {"site": "Pd", "mean": -3.19, "tensor": [[-3.16, -0.12, 0], [0.12, -3.16, 0], [0, 0, -3.27]]}, {"site": "Sb", "mean": 1.81, "tensor": [[1.87, 0, 0], [0, 1.73, 0.23], [0, 0.36, 1.84]]}], "infrared_active_frequencies_cm-1": [108, 112, 135, 146, 150, 169, 183, 192, 195, 211, 219, 224, 225, 245], "permittivity_that_each_adds": [0.54, 0.13, 0.01, 0.17, 0.33, 1.52, 0.0, 0.05, 0.06, 1.93, 0.42, 0.35, 1.41, 3.8], "other_optical_frequencies_cm-1": [98, 110, 112, 116, 145, 215, 223, 232, 233, 247], "highest_polar_longitudinal_frequency_cm-1": 288}, "ground_state": {"method": "r²SCAN", "program": "dft", "energy_above_hull_meV_per_atom": 0, "magnetic_order": "none"}, "notes_on_the_results": {"notes": ["The k-mesh may be coarse for the vibrations. It wasn't refined further, since a small error in their forces would change the static permittivity by under 4%.", "The least direct gap is only 1.14 eV in r²SCAN, whose gaps are usually too narrow, so the electronic permittivity and the figures that grow with it may be too large. In our tests r²SCAN's ε∞ was 7% above measurement in GaAs, but 29% in Cu₂O, whose band edge has d states.", "Of the 10.7 that the ions add to the mean permittivity, 3.80 comes from the vibration at 245 cm⁻¹ (kinetic energy 80% Fe and 16% Zr), 1.93 from that at 211 cm⁻¹ (50% Fe, 27% Sb and 21% Zr) and 1.52 from that at 169 cm⁻¹ (69% Zr, 16% Sb and 13% Pd). The lowest vibration that adds 0.1 or more is at 108 cm⁻¹ (58% Sb and 39% Zr), and adds 0.54. The polar vibrations' mean frequency, weighted by what each adds and taken over inverse squares, is 194 cm⁻¹.", "The lowest optical vibration's kinetic energy is 59% Sb and 41% Zr, and the highest one's 93% Fe.", "The remaining notes are on the crystal's structure and ground state.", "Without spin–orbit coupling, a narrow gap in r²SCAN of a compound of Sb, Te, Hg or Tl can be too wide as well as too narrow."], "on_the_method": {"known_error": "In our tests against measurements, in r²SCAN, electronic permittivities over 5, in transition metals' compounds, were typically 16% too high (12 crystals), and static ones from 20 to 40 were 16% off (20, mostly measured at room temperature)."}}, "run_times": {"this_property": ["r²SCAN DFPT Γ-point phonons, permittivity and Born charges with their ground state (12 atoms, 5×5×5 k-mesh, further k-points of its own for the field's response): 99 s on 16 vCPUs (Intel Xeon)."]}}